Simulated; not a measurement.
{"material": "P4₂/mnm TiO₂(110), distorted by relaxation, on Fm-3m TaN(100)", "what": "A dielectric film's permittivity, and the inverse capacitance of its ideal interface, calculated in r²SCAN+rVV10", "check_against_measurements": "The interface capacitance from this method failed its check against measurements, so it is only an ideal, abrupt interface's and shouldn't be taken for a real device's. On six measured capacitors it did worse than guessing, being about 60 m²/F too low for two of amorphous Al₂O₃, for which sapphire stood in, and from 7 too low to 9 too high for the others. The permittivities were far better than guessing, but also missed the bars that were set beforehand: the static one through a few crystals with soft modes, and the electronic one narrowly.", "cell": {"method": "Both lattices are from r²SCAN+rVV10 in VASP, and the electrode is strained to fit the film. This is the pair's smallest fit, whose faces needn't be those that would grow. The learned potential PET-MAD, with D3's dispersion, relaxed 32 placings and chose the endings and how the two lie. r²SCAN+rVV10 in our DFT code then relaxed the stack to 0.01 eV/Å, within any symmetry that it nearly had, and with the electrode's last 3 Å held where that potential left it. The DFT runs have no spin. It wasn't searched for unstable modes, and nothing tests whether the two would react.", "film": {"bulk_lattice_lengths_A": [4.587, 4.587, 2.957], "atoms": 42, "thickness_between_outer_atoms_A": 22.3, "plane_at_the_interface_before_relaxing": "1 O"}, "electrode": {"bulk_lattice_lengths_A": [4.389, 4.389, 4.389], "atoms": 20, "thickness_between_outer_atoms_A": 9.3, "plane_at_the_interface_before_relaxing": "2 Ta and 2 N", "strain_in_the_plane": "+4.5% and −4.7%"}, "shortest_distance_across": "1.94 Å, from the electrode's Ta to the film's O"}, "warnings": ["Some of these results are doubtful; see the notes after them."], "with_frozen_ions": {"method": "r²SCAN+rVV10, with electrons and then holes drawn in by a charged sheet over the film. The ions are frozen.", "program": "our DFT code", "no_value": "The gate changed the filling of the film's own levels by more than our limit, which is 2% of the added carriers, with both electrons and holes. That says nothing of a real stack's leakage, since this functional's gaps are too narrow and the levels may belong to the film's cut faces."}, "bulk_crystal": {"method": "The dielectric response of the film's bulk crystal in r²SCAN+rVV10, along the film's normal, at 0 K and in a fixed cell", "program": "our DFT code", "known_error": "Against measurements, the electronic value was 5% too high on average (41 crystals). The static one was a median of 5% off (43), but up to 60% too high where a mode is soft, and over three times too high in rutile.", "warnings": ["Some of these results are doubtful; see the notes after them."], "pressure_at_this_lattice_GPa": -1.0, "static_permittivity": 311.0, "electronic_permittivity": 6.61, "notes_on_the_results": {"warnings": ["The static dielectric tensor may be off by 0.2% because a polar mode is soft. Rerun with .accuracy('high') and without any SCF tolerance, then compare the two tensors."]}}, "structure": {"about": "As relaxed above. The first 42 atoms are the film's.", "cell_in_the_plane_A": [[2.957, 0.0], [0.0, 6.488]], "symbols": "O Ti Ti O O O O Ti Ti O O O O Ti Ti O O O O Ti Ti O O O O Ti Ti O O O O Ti Ti O O O O Ti Ti O O O Ta N Ta N Ta N Ta N Ta N Ta N Ta N Ta N Ta N Ta N", "positions_A": "0.00 3.44 39.37; 0.00 0.19 37.87; 1.48 3.44 38.31; 1.48 5.46 38.20; 1.48 1.42 38.20; 0.00 3.44 36.82; 2.96 6.68 36.07; 0.00 3.44 35.00; 1.48 6.68 34.68; 1.48 2.15 34.82; 1.48 4.72 34.82; 0.00 0.19 33.51; 0.00 3.44 32.81; 0.00 0.20 31.46; 1.48 3.44 31.64; 1.48 5.42 31.53; 1.48 1.46 31.53; 0.00 3.44 30.26; 0.00 0.20 29.54; 0.00 3.44 28.39; 1.48 0.20 28.26; 1.48 2.17 28.26; 1.48 4.71 28.27; 0.00 0.19 26.98; 0.00 3.45 26.25; 0.00 0.21 25.07; 1.48 3.45 25.07; 1.48 5.42 24.98; 1.48 1.47 25.01; 0.00 3.43 23.69; 0.00 0.24 23.02; 0.00 3.47 21.83; 1.48 6.71 21.85; 1.48 2.18 21.66; 1.48 4.74 21.73; 2.96 6.67 20.45; 2.96 3.57 19.64; 2.96 0.27 18.67; 1.48 3.52 18.45; 1.48 5.52 18.19; 1.48 1.52 18.40; 2.96 3.41 17.07; 0.00 3.02 6.34; 1.48 1.40 6.00; 1.48 1.43 8.27; 0.00 3.05 8.48; 0.00 3.16 10.76; 1.48 1.45 10.66; 1.48 1.32 12.99; 0.00 2.92 12.97; 2.96 3.02 15.16; 1.48 1.41 15.30; 0.00 6.26 6.34; 1.48 4.64 6.00; 1.48 4.67 8.27; 0.00 6.30 8.48; 0.00 6.30 10.68; 1.48 4.72 10.41; 1.48 4.50 12.66; 0.00 -0.35 12.77; 0.00 6.37 14.84; 1.48 4.65 14.85"}, "notes_on_the_results": {"warnings": ["In the film's middle, bonds have changed by 0.05 Å rms and the spacing by +0.6%. So it is no longer quite the named crystal."]}, "run_times": ["structure search with the learned potential PET-MAD and D3 (62 atoms): 167 s on 16 vCPUs (AMD EPYC).", "r²SCAN+rVV10 relaxation of the stack in our DFT code (62 atoms): 447 s on 16 vCPUs (AMD EPYC).", "r²SCAN+rVV10 gating of the stack with frozen ions in our DFT code, 2 runs (62 atoms): 239 to 245 s each on 16 vCPUs (AMD EPYC).", "r²SCAN+rVV10 dielectric response of the bulk crystal in our DFT code (6 atoms): 30 s on 16 vCPUs (Intel Xeon)."]}